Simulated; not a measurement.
{"material": "amorphous Ge₀.₉Y₀.₁O₁.₉₅ on GaN", "family": "amorphous insulators on GaN and silicon carbide", "design": {"channel": "GaN", "host": "Ge", "guest": "Y", "share": 0.1, "nitrogen": 0}, "what": "one periodic stack of amorphous Ge₀.₉Y₀.₁O₁.₉₅ and GaN(0001), with two interfaces", "formula": "Ga120Y4Ge36H18N120O87", "method": "Quenched from the melt with the learned potential PET-MAD, and partly relaxed in r²SCAN with the channel's inner planes held. The barriers use this stack's line-up, HSE06 edges for the channel, and dielectric-dependent PBE0 edges for the vibrating glass. The channel is two mirrored halves, whose backs are capped with hydrogen and face each other across a gap.", "check_against_measurements": {"summary": "Barriers for holes were compared with 18 photoemission values from three groups, mostly of simple oxides on GaN. A change of insulator within one group's values was 0.63 eV off, against 1.03 eV for predicting no change, but among the metal oxides alone it was hardly better than predicting no change. Barriers for electrons failed the same check (1.6 eV off, no better than no change), and oxynitrides, the interface's own dipole and the other properties are unchecked.", "properties": {"barrier for holes": {"bar": "missed, with an error in a change of 0.63 eV, where 0.5 was allowed and predicting no change gives 1.03", "least_change_taken_as_resolved": "0.65 eV"}}, "failed": {"barrier for electrons": "an error in a change of 1.63 eV, against a bar of 0.50 and 1.60 for predicting no change"}}, "known_limit": "Against 12 measured cases on GaN and SiC, ten of this method's conduction edges were within about 0.8 eV, as often high as low. MgO's was about 3 eV too low, and that of an oxide of Al and Ti 1.5 eV too high. So a change in the barrier for electrons between insulators was no better than predicting none.", "caveats": ["By our own rule, a cell is partly crystallised if its cations' strongest Bragg peak is over half a perfect crystal's. Glassy ones have 0.15 to 0.4 of it, and some lie between.", "The hybrid's gaps of these glasses can miss those of real films by about 2 eV either way. Silica's is 9.9 eV against a measured 8.9 (Afanas'ev and Stesmans, 2000), and MgO's barriers on GaN are 2.3 eV for holes and 0.1 for electrons, against a measured 1.2 and 2.8 (Supardan and colleagues, 2019)."], "quench_ps": 13.8, "partly_crystallised": false, "strongest_bragg_peak_of_the_cations": 0.163, "barriers_ev": {"electrons": 0.549, "holes": 2.549}, "r2scan_gap_at_one_k_point_ev": 2.363, "largest_force_left_ev_angstrom": 0.067, "structure_from_learned_potential": {"lattice_angstrom": [[9.567, 5.524, 0.0], [-9.567, 5.524, 0.0], [0.0, 0.0, 47.036]], "sites_fractional": [["Ga", 0.0102, 0.5001, 0.5952], ["Ga", 0.1655, 0.8315, 0.5955], ["Ga", 0.0009, 0.0004, 0.5954], ["Ga", 0.1697, 0.3345, 0.5975], ["Ga", 0.3315, 0.666, 0.5992], ["Ga", 0.333, 0.1669, 0.5952], ["Ga", 0.5027, 0.5045, 0.5993], ["Ga", 0.6701, 0.8368, 0.5954], ["Ga", 0.5011, 0.9974, 0.5942], ["Ga", 0.6681, 0.3354, 0.5957], ["Ga", 0.8369, 0.6687, 0.596], ["Ga", 0.8334, 0.1684, 0.597], ["N", 0.1717, 0.6706, 0.5818], ["N", 0.3352, 0.0012, 0.5826], ["N", 0.1688, 0.1667, 0.5818], ["N", 0.3367, 0.5026, 0.5844], ["N", 0.4996, 0.8317, 0.5822], ["N", 0.5007, 0.3356, 0.5839], ["N", 0.6687, 0.6682, 0.583], ["N", 0.8362, 0.0044, 0.5825], ["N", 0.6653, 0.1676, 0.5829], ["N", 0.8389, 0.4988, 0.5832], ["N", 0.0009, 0.8334, 0.5823], ["N", 0.0019, 0.3289, 0.5822], ["Ga", 0.1684, 0.6674, 0.5411], ["Ga", 0.3333, 0.0001, 0.5411], ["Ga", 0.1667, 0.167, 0.5411], ["Ga", 0.3339, 0.5007, 0.5426], ["Ga", 0.4992, 0.832, 0.5413], ["Ga", 0.4997, 0.3342, 0.5418], ["Ga", 0.6663, 0.6666, 0.5417], ["Ga", 0.8338, 0.001, 0.5414], ["Ga", 0.6669, 0.1669, 0.5412], ["Ga", 0.8347, 0.5001, 0.5415], ["Ga", 0.0001, 0.8334, 0.5411], ["Ga", 0.0006, 0.3322, 0.5414], ["N", 0.0, 0.5, 0.5277], ["N", 0.1667, 0.8333, 0.5277], ["N", 0.0, 0.0, 0.5277], ["N", 0.1667, 0.3333, 0.5277], ["N", 0.3333, 0.6667, 0.5277], ["N", 0.3333, 0.1667, 0.5277], ["N", 0.5, 0.5, 0.5277], ["N", 0.6667, 0.8333, 0.5277], ["N", 0.5, 0.0, 0.5277], ["N", 0.6667, 0.3333, 0.5277], ["N", 0.8333, 0.6667, 0.5277], ["N", 0.8333, 0.1667, 0.5277], ["Ga", 0.0, 0.5, 0.4861], ["Ga", 0.1667, 0.8333, 0.4861], ["Ga", 0.0, 0.0, 0.4861], ["Ga", 0.1667, 0.3333, 0.4861], ["Ga", 0.3333, 0.6667, 0.4861], ["Ga", 0.3333, 0.1667, 0.4861], ["Ga", 0.5, 0.5, 0.4861], ["Ga", 0.6667, 0.8333, 0.4861], ["Ga", 0.5, 0.0, 0.4861], ["Ga", 0.6667, 0.3333, 0.4861], ["Ga", 0.8333, 0.6667, 0.4861], ["Ga", 0.8333, 0.1667, 0.4861], ["N", 0.1667, 0.6667, 0.4725], ["N", 0.3333, 1.0, 0.4725], ["N", 0.1667, 0.1667, 0.4725], ["N", 0.3333, 0.5, 0.4725], ["N", 0.5, 0.8333, 0.4725], ["N", 0.5, 0.3333, 0.4725], ["N", 0.6667, 0.6667, 0.4725], ["N", 0.8333, 1.0, 0.4725], ["N", 0.6667, 0.1667, 0.4725], ["N", 0.8333, 0.5, 0.4725], ["N", 0.0, 0.8333, 0.4725], ["N", 1.0, 0.3333, 0.4725], ["Ga", 0.1667, 0.6667, 0.4309], ["Ga", 0.3333, 1.0, 0.4309], ["Ga", 0.1667, 0.1667, 0.4309], ["Ga", 0.3333, 0.5, 0.4309], ["Ga", 0.5, 0.8333, 0.4309], ["Ga", 0.5, 0.3333, 0.4309], ["Ga", 0.6667, 0.6667, 0.4309], ["Ga", 0.8333, 1.0, 0.4309], ["Ga", 0.6667, 0.1667, 0.4309], ["Ga", 0.8333, 0.5, 0.4309], ["Ga", 0.0, 0.8333, 0.4309], ["Ga", 1.0, 0.3333, 0.4309], ["N", 0.0, 0.5, 0.4173], ["N", 0.1667, 0.8333, 0.4173], ["N", 0.0, 0.0, 0.4173], ["N", 0.1667, 0.3333, 0.4173], ["N", 0.3333, 0.6667, 0.4173], ["N", 0.3333, 0.1667, 0.4173], ["N", 0.5, 0.5, 0.4173], ["N", 0.6667, 0.8333, 0.4173], ["N", 0.5, 0.0, 0.4173], ["N", 0.6667, 0.3333, 0.4173], ["N", 0.8333, 0.6667, 0.4173], ["N", 0.8333, 0.1667, 0.4173], ["Ga", 0.0, 0.5, 0.3756], ["Ga", 0.1667, 0.8333, 0.3756], ["Ga", 0.0, 0.0, 0.3756], ["Ga", 0.1667, 0.3333, 0.3756], ["Ga", 0.3333, 0.6667, 0.3756], ["Ga", 0.3333, 0.1667, 0.3756], ["Ga", 0.5, 0.5, 0.3756], ["Ga", 0.6667, 0.8333, 0.3756], ["Ga", 0.5, 0.0, 0.3756], ["Ga", 0.6667, 0.3333, 0.3756], ["Ga", 0.8333, 0.6667, 0.3756], ["Ga", 0.8333, 0.1667, 0.3756], ["N", 0.1667, 0.6667, 0.362], ["N", 0.3333, 1.0, 0.362], ["N", 0.1667, 0.1667, 0.362], ["N", 0.3333, 0.5, 0.362], ["N", 0.5, 0.8333, 0.362], ["N", 0.5, 0.3333, 0.362], ["N", 0.6667, 0.6667, 0.362], ["N", 0.8333, 1.0, 0.362], ["N", 0.6667, 0.1667, 0.362], ["N", 0.8333, 0.5, 0.362], ["N", 0.0, 0.8333, 0.362], ["N", 1.0, 0.3333, 0.362], ["H", 0.3333, 1.0, 0.3404], ["H", 0.1667, 0.1667, 0.3404], ["H", 0.3333, 0.5, 0.3404], ["H", 0.5, 0.8333, 0.3404], ["H", 0.6667, 0.6667, 0.3404], ["H", 0.6667, 0.1667, 0.3404], ["H", 0.8333, 0.5, 0.3404], ["H", 0.0, 0.8333, 0.3404], ["H", 1.0, 0.3333, 0.3404], ["Ga", 0.0071, 0.4969, 0.9994], ["Ga", 0.1608, 0.8251, 0.997], ["Ga", 0.0032, 0.9955, 0.0011], ["Ga", 0.1741, 0.3281, 0.0002], ["Ga", 0.3346, 0.662, 0.9992], ["Ga", 0.339, 0.1645, 0.0018], ["Ga", 0.5135, 0.5039, 0.9972], ["Ga", 0.6715, 0.8304, 0.9992], ["Ga", 0.4986, 0.999, 0.0006], ["Ga", 0.6737, 0.3375, 0.0013], ["Ga", 0.8414, 0.6628, 0.9989], ["Ga", 0.8378, 0.165, 0.9999], ["N", 0.1704, 0.6643, 0.013], ["N", 0.3333, 0.9964, 0.0141], ["N", 0.1716, 0.1634, 0.0145], ["N", 0.3385, 0.4969, 0.0131], ["N", 0.5029, 0.8333, 0.0118], ["N", 0.5051, 0.3341, 0.013], ["N", 0.6708, 0.6693, 0.0146], ["N", 0.8363, 0.9997, 0.0129], ["N", 0.67, 0.1654, 0.0131], ["N", 0.8416, 0.4966, 0.0143], ["N", 0.0016, 0.832, 0.0148], ["N", 0.0056, 0.3296, 0.0128], ["Ga", 0.1673, 0.667, 0.0544], ["Ga", 0.3326, 0.9987, 0.0551], ["Ga", 0.1671, 0.1662, 0.0555], ["Ga", 0.3345, 0.4997, 0.0544], ["Ga", 0.5003, 0.8328, 0.0543], ["Ga", 0.5007, 0.3346, 0.0548], ["Ga", 0.667, 0.6668, 0.0549], ["Ga", 0.8336, 0.9995, 0.0548], ["Ga", 0.6672, 0.1666, 0.0549], ["Ga", 0.835, 0.5006, 0.0552], ["Ga", 0.0004, 0.8325, 0.0552], ["Ga", 0.001, 0.3335, 0.0548], ["N", 0.0, 0.5, 0.0688], ["N", 0.1667, 0.8333, 0.0688], ["N", 0.0, 0.0, 0.0688], ["N", 0.1667, 0.3333, 0.0688], ["N", 0.3333, 0.6667, 0.0688], ["N", 0.3333, 0.1667, 0.0688], ["N", 0.5, 0.5, 0.0688], ["N", 0.6667, 0.8333, 0.0688], ["N", 0.5, 0.0, 0.0688], ["N", 0.6667, 0.3333, 0.0688], ["N", 0.8333, 0.6667, 0.0688], ["N", 0.8333, 0.1667, 0.0688], ["Ga", 0.0, 0.5, 0.1104], ["Ga", 0.1667, 0.8333, 0.1104], ["Ga", 0.0, 0.0, 0.1104], ["Ga", 0.1667, 0.3333, 0.1104], ["Ga", 0.3333, 0.6667, 0.1104], ["Ga", 0.3333, 0.1667, 0.1104], ["Ga", 0.5, 0.5, 0.1104], ["Ga", 0.6667, 0.8333, 0.1104], ["Ga", 0.5, 0.0, 0.1104], ["Ga", 0.6667, 0.3333, 0.1104], ["Ga", 0.8333, 0.6667, 0.1104], ["Ga", 0.8333, 0.1667, 0.1104], ["N", 0.1667, 0.6667, 0.124], ["N", 0.3333, 1.0, 0.124], ["N", 0.1667, 0.1667, 0.124], ["N", 0.3333, 0.5, 0.124], ["N", 0.5, 0.8333, 0.124], ["N", 0.5, 0.3333, 0.124], ["N", 0.6667, 0.6667, 0.124], ["N", 0.8333, 1.0, 0.124], ["N", 0.6667, 0.1667, 0.124], ["N", 0.8333, 0.5, 0.124], ["N", 0.0, 0.8333, 0.124], ["N", 1.0, 0.3333, 0.124], ["Ga", 0.1667, 0.6667, 0.1657], ["Ga", 0.3333, 1.0, 0.1657], ["Ga", 0.1667, 0.1667, 0.1657], ["Ga", 0.3333, 0.5, 0.1657], ["Ga", 0.5, 0.8333, 0.1657], ["Ga", 0.5, 0.3333, 0.1657], ["Ga", 0.6667, 0.6667, 0.1657], ["Ga", 0.8333, 1.0, 0.1657], ["Ga", 0.6667, 0.1667, 0.1657], ["Ga", 0.8333, 0.5, 0.1657], ["Ga", 0.0, 0.8333, 0.1657], ["Ga", 1.0, 0.3333, 0.1657], ["N", 0.0, 0.5, 0.1793], ["N", 0.1667, 0.8333, 0.1793], ["N", 0.0, 0.0, 0.1793], ["N", 0.1667, 0.3333, 0.1793], ["N", 0.3333, 0.6667, 0.1793], ["N", 0.3333, 0.1667, 0.1793], ["N", 0.5, 0.5, 0.1793], ["N", 0.6667, 0.8333, 0.1793], ["N", 0.5, 0.0, 0.1793], ["N", 0.6667, 0.3333, 0.1793], ["N", 0.8333, 0.6667, 0.1793], ["N", 0.8333, 0.1667, 0.1793], ["Ga", 0.0, 0.5, 0.2209], ["Ga", 0.1667, 0.8333, 0.2209], ["Ga", 0.0, 0.0, 0.2209], ["Ga", 0.1667, 0.3333, 0.2209], ["Ga", 0.3333, 0.6667, 0.2209], ["Ga", 0.3333, 0.1667, 0.2209], ["Ga", 0.5, 0.5, 0.2209], ["Ga", 0.6667, 0.8333, 0.2209], ["Ga", 0.5, 0.0, 0.2209], ["Ga", 0.6667, 0.3333, 0.2209], ["Ga", 0.8333, 0.6667, 0.2209], ["Ga", 0.8333, 0.1667, 0.2209], ["N", 0.1667, 0.6667, 0.2345], ["N", 0.3333, 1.0, 0.2345], ["N", 0.1667, 0.1667, 0.2345], ["N", 0.3333, 0.5, 0.2345], ["N", 0.5, 0.8333, 0.2345], ["N", 0.5, 0.3333, 0.2345], ["N", 0.6667, 0.6667, 0.2345], ["N", 0.8333, 1.0, 0.2345], ["N", 0.6667, 0.1667, 0.2345], ["N", 0.8333, 0.5, 0.2345], ["N", 0.0, 0.8333, 0.2345], ["N", 1.0, 0.3333, 0.2345], ["H", 0.3333, 1.0, 0.2562], ["H", 0.1667, 0.1667, 0.2562], ["H", 0.3333, 0.5, 0.2562], ["H", 0.5, 0.8333, 0.2562], ["H", 0.6667, 0.6667, 0.2562], ["H", 0.6667, 0.1667, 0.2562], ["H", 0.8333, 0.5, 0.2562], ["H", 0.0, 0.8333, 0.2562], ["H", 1.0, 0.3333, 0.2562], ["O", 0.2282, 0.714, 0.8075], ["O", 0.2784, 0.7861, 0.7339], ["O", 0.668, 0.3523, 0.6369], ["O", 0.127, 0.4343, 0.7865], ["Ge", 0.1578, 0.1478, 0.6488], ["O", 0.499, 0.6651, 0.9153], ["O", 0.0591, 0.6601, 0.8571], ["O", 0.8471, 0.2736, 0.7651], ["Ge", 0.5555, 0.3069, 0.8356], ["O", 0.3112, 0.1251, 0.6366], ["O", 0.2245, 0.0368, 0.9178], ["O", 0.3028, 0.5193, 0.8352], ["O", 0.8273, 0.1732, 0.9591], ["O", 0.1097, 0.5059, 0.6275], ["Ge", 0.2329, 0.0902, 0.8266], ["Y", 0.4023, 0.5302, 0.8738], ["Y", 0.8541, 0.6575, 0.8746], ["Ge", 0.528, 0.8408, 0.6499], ["Ge", 0.5002, 0.139, 0.7001], ["Ge", 0.343, 0.9985, 0.9404], ["Ge", 0.8375, 0.6826, 0.707], ["O", 0.6738, 0.2863, 0.8143], ["Ge", 0.1279, 0.2835, 0.7012], ["O", 0.6816, 0.8826, 0.6331], ["Ge", 0.0738, 0.4922, 0.6633], ["O", 0.7867, 0.7984, 0.6938], ["O", 0.6782, 0.8349, 0.96], ["O", 0.5793, 0.3762, 0.9138], ["O", 0.078, 0.1424, 0.9125], ["O", 0.326, 0.1449, 0.9611], ["O", 0.4021, 0.1947, 0.8156], ["O", 0.0375, 0.9996, 0.7454], ["O", 0.8417, 0.9933, 0.8454], ["Ge", 0.9271, 0.0801, 0.7451], ["O", 0.4524, 0.4652, 0.9593], ["Ge", 0.3818, 0.9369, 0.7534], ["O", 0.8638, 0.5322, 0.9207], ["O", 0.3027, 0.4119, 0.7042], ["O", 0.6517, 0.3621, 0.7553], ["Ge", 0.4058, 0.3549, 0.7206], ["O", 0.0489, 0.5154, 0.7316], ["O", 0.0572, 0.2519, 0.7357], ["Ge", 0.5472, 0.79, 0.7743], ["O", 0.266, 0.9785, 0.7706], ["O", 0.7616, 0.434, 0.8654], ["Ge", 0.1147, 0.0373, 0.8892], ["O", 0.6541, 0.7814, 0.8021], ["O", 0.6152, 0.7892, 0.7411], ["O", 0.8191, 0.7068, 0.8299], ["O", 0.7432, 0.9144, 0.9021], ["O", 0.5393, 0.5112, 0.6377], ["O", 0.1162, 0.9024, 0.8218], ["Ge", 0.2651, 0.5733, 0.8041], ["Ge", 0.6984, 0.8949, 0.8658], ["O", 0.0404, 0.4328, 0.8892], ["Ge", 0.6864, 0.1889, 0.9469], ["O", 0.5046, 0.08, 0.7339], ["O", 0.5431, 0.4624, 0.8442], ["O", 0.4921, 0.9143, 0.7772], ["Ge", 0.1772, 0.7904, 0.8333], ["Ge", 0.7034, 0.5033, 0.9372], ["O", 0.609, 0.5197, 0.7925], ["O", 0.0234, 0.4723, 0.9582], ["O", 0.1815, 0.8304, 0.6345], ["O", 0.1533, 0.277, 0.9608], ["Ge", 0.6751, 0.7761, 0.9265], ["O", 0.0435, 0.3329, 0.6775], ["O", 0.8176, 0.0411, 0.7154], ["O", 0.3971, 0.6271, 0.7787], ["Ge", 0.1286, 0.6779, 0.7144], ["O", 0.9937, 0.6967, 0.9705], ["Ge", 0.6567, 0.5231, 0.7572], ["O", 0.5705, 0.9437, 0.8618], ["Ge", 0.7543, 0.347, 0.7819], ["Ge", 0.6402, 0.629, 0.8227], ["O", 0.0172, 0.7418, 0.7046], ["Ge", 0.4125, 0.8921, 0.8783], ["Ge", 0.7671, 0.2884, 0.657], ["O", 0.5201, 0.0578, 0.9599], ["O", 0.4674, 0.277, 0.6966], ["Y", 0.9003, 0.9253, 0.8087], ["O", 0.7375, 0.6636, 0.9157], ["O", 0.8421, 0.0212, 0.7766], ["O", 0.8994, 0.4543, 0.6673], ["O", 0.913, 0.5122, 0.785], ["O", 0.8406, 0.6561, 0.6344], ["O", 0.2557, 0.857, 0.962], ["O", 0.1383, 0.1418, 0.6858], ["Ge", 0.1965, 0.0877, 0.7633], ["O", 0.6101, 0.7085, 0.8576], ["O", 0.7069, 0.573, 0.9699], ["Ge", 0.1359, 0.6074, 0.885], ["O", 0.1352, 0.7052, 0.9144], ["O", 0.0157, 0.0069, 0.634], ["O", 0.2133, 0.3101, 0.6341], ["O", 0.3525, 0.9931, 0.6846], ["O", 0.8223, 0.2032, 0.6348], ["O", 0.9927, 0.8745, 0.8803], ["Ge", 0.0029, 0.4414, 0.7652], ["Ge", 0.1606, 0.1263, 0.9465], ["O", 0.2043, 0.1445, 0.8598], ["O", 0.0231, 0.984, 0.9626], ["O", 0.43, 0.9744, 0.9105], ["O", 0.5341, 0.5138, 0.7333], ["O", 0.1389, 0.1137, 0.7979], ["O", 0.3838, 0.694, 0.6371], ["O", 0.5556, 0.857, 0.6867], ["O", 0.8129, 0.6609, 0.7442], ["O", 0.5198, 0.2031, 0.8667], ["O", 0.4828, 0.9809, 0.6357], ["Ge", 0.3224, 0.9732, 0.6485], ["O", 0.32, 0.7009, 0.8777], ["Ge", 0.374, 0.5421, 0.9408], ["Ge", 0.6927, 0.5262, 0.6507], ["Ge", 0.6896, 0.8683, 0.7086], ["O", 0.1862, 0.6418, 0.6826], ["O", 0.3173, 0.6345, 0.9605], ["O", 0.3256, 0.2422, 0.7493], ["Y", 0.0281, 0.3121, 0.9264], ["Ge", 0.0183, 0.6143, 0.9421], ["O", 0.6941, 0.3402, 0.961], ["Ge", 0.658, 0.3096, 0.8899], ["O", 0.7236, 0.218, 0.9102], ["O", 0.3098, 0.9231, 0.8542], ["O", 0.7215, 0.5306, 0.6874], ["O", 0.2633, 0.4409, 0.9129], ["O", 0.6572, 0.1806, 0.6837]]}, "structure_after_r2scan": {"lattice_angstrom": [[9.567, 5.524, 0.0], [-9.567, 5.524, 0.0], [0.0, 0.0, 47.036]], "sites_fractional": [["Ga", 0.0058, 0.4996, 0.5954], ["Ga", 0.1623, 0.8295, 0.5954], ["Ga", 0.9983, 0.9998, 0.5956], ["Ga", 0.1673, 0.3331, 0.5973], ["Ga", 0.3304, 0.6664, 0.5984], ["Ga", 0.3305, 0.1663, 0.5951], ["Ga", 0.4998, 0.5035, 0.5987], ["Ga", 0.6675, 0.8364, 0.596], ["Ga", 0.4982, 0.9974, 0.5944], ["Ga", 0.665, 0.3347, 0.5957], ["Ga", 0.8339, 0.6677, 0.5964], ["Ga", 0.8304, 0.1689, 0.5977], ["N", 0.169, 0.6688, 0.5819], ["N", 0.3322, 0.0002, 0.5827], ["N", 0.1666, 0.1659, 0.5819], ["N", 0.3337, 0.5017, 0.5842], ["N", 0.4981, 0.8324, 0.5822], ["N", 0.498, 0.3345, 0.5837], ["N", 0.6666, 0.6683, 0.5831], ["N", 0.8333, 0.0044, 0.5831], ["N", 0.6628, 0.1671, 0.583], ["N", 0.8355, 0.4984, 0.5833], ["N", 0.998, 0.8326, 0.5825], ["N", 0.9993, 0.3287, 0.5827], ["Ga", 0.1679, 0.6671, 0.5411], ["Ga", 0.333, 1.0, 0.541], ["Ga", 0.1664, 0.1669, 0.541], ["Ga", 0.3336, 0.5006, 0.5423], ["Ga", 0.4993, 0.8323, 0.5412], ["Ga", 0.4995, 0.3341, 0.5416], ["Ga", 0.6664, 0.6669, 0.5417], ["Ga", 0.8334, 0.001, 0.5416], ["Ga", 0.6667, 0.1668, 0.5412], ["Ga", 0.8343, 0.5002, 0.5415], ["Ga", 0.9995, 0.8332, 0.5412], ["Ga", 0.0001, 0.3321, 0.5415], ["N", 0.0, 0.5, 0.5277], ["N", 0.1667, 0.8333, 0.5277], ["N", 0.0, 0.0, 0.5277], ["N", 0.1667, 0.3333, 0.5277], ["N", 0.3333, 0.6667, 0.5277], ["N", 0.3333, 0.1667, 0.5277], ["N", 0.5, 0.5, 0.5277], ["N", 0.6667, 0.8333, 0.5277], ["N", 0.5, 0.0, 0.5277], ["N", 0.6667, 0.3333, 0.5277], ["N", 0.8333, 0.6667, 0.5277], ["N", 0.8333, 0.1667, 0.5277], ["Ga", 0.0, 0.5, 0.4861], ["Ga", 0.1667, 0.8333, 0.4861], ["Ga", 0.0, 0.0, 0.4861], ["Ga", 0.1667, 0.3333, 0.4861], ["Ga", 0.3333, 0.6667, 0.4861], ["Ga", 0.3333, 0.1667, 0.4861], ["Ga", 0.5, 0.5, 0.4861], ["Ga", 0.6667, 0.8333, 0.4861], ["Ga", 0.5, 0.0, 0.4861], ["Ga", 0.6667, 0.3333, 0.4861], ["Ga", 0.8333, 0.6667, 0.4861], ["Ga", 0.8333, 0.1667, 0.4861], ["N", 0.1667, 0.6667, 0.4725], ["N", 0.3333, 1.0, 0.4725], ["N", 0.1667, 0.1667, 0.4725], ["N", 0.3333, 0.5, 0.4725], ["N", 0.5, 0.8333, 0.4725], ["N", 0.5, 0.3333, 0.4725], ["N", 0.6667, 0.6667, 0.4725], ["N", 0.8333, 1.0, 0.4725], ["N", 0.6667, 0.1667, 0.4725], ["N", 0.8333, 0.5, 0.4725], ["N", 0.0, 0.8333, 0.4725], ["N", 1.0, 0.3333, 0.4725], ["Ga", 0.1667, 0.6667, 0.4309], ["Ga", 0.3333, 1.0, 0.4309], ["Ga", 0.1667, 0.1667, 0.4309], ["Ga", 0.3333, 0.5, 0.4309], ["Ga", 0.5, 0.8333, 0.4309], ["Ga", 0.5, 0.3333, 0.4309], ["Ga", 0.6667, 0.6667, 0.4309], ["Ga", 0.8333, 1.0, 0.4309], ["Ga", 0.6667, 0.1667, 0.4309], ["Ga", 0.8333, 0.5, 0.4309], ["Ga", 0.0, 0.8333, 0.4309], ["Ga", 1.0, 0.3333, 0.4309], ["N", 0.0, 0.5, 0.4173], ["N", 0.1667, 0.8333, 0.4173], ["N", 0.0, 0.0, 0.4173], ["N", 0.1667, 0.3333, 0.4173], ["N", 0.3333, 0.6667, 0.4173], ["N", 0.3333, 0.1667, 0.4173], ["N", 0.5, 0.5, 0.4173], ["N", 0.6667, 0.8333, 0.4173], ["N", 0.5, 0.0, 0.4173], ["N", 0.6667, 0.3333, 0.4173], ["N", 0.8333, 0.6667, 0.4173], ["N", 0.8333, 0.1667, 0.4173], ["Ga", 0.0, 0.5, 0.3756], ["Ga", 0.1667, 0.8333, 0.3756], ["Ga", 0.0, 0.0, 0.3756], ["Ga", 0.1667, 0.3333, 0.3756], ["Ga", 0.3333, 0.6667, 0.3756], ["Ga", 0.3333, 0.1667, 0.3756], ["Ga", 0.5, 0.5, 0.3756], ["Ga", 0.6667, 0.8333, 0.3756], ["Ga", 0.5, 0.0, 0.3756], ["Ga", 0.6667, 0.3333, 0.3756], ["Ga", 0.8333, 0.6667, 0.3756], ["Ga", 0.8333, 0.1667, 0.3756], ["N", 0.1667, 0.6667, 0.362], ["N", 0.3333, 1.0, 0.362], ["N", 0.1667, 0.1667, 0.362], ["N", 0.3333, 0.5, 0.362], ["N", 0.5, 0.8333, 0.362], ["N", 0.5, 0.3333, 0.362], ["N", 0.6667, 0.6667, 0.362], ["N", 0.8333, 1.0, 0.362], ["N", 0.6667, 0.1667, 0.362], ["N", 0.8333, 0.5, 0.362], ["N", 0.0, 0.8333, 0.362], ["N", 1.0, 0.3333, 0.362], ["H", 0.3333, 1.0, 0.3404], ["H", 0.1667, 0.1667, 0.3404], ["H", 0.3333, 0.5, 0.3404], ["H", 0.5, 0.8333, 0.3404], ["H", 0.6667, 0.6667, 0.3404], ["H", 0.6667, 0.1667, 0.3404], ["H", 0.8333, 0.5, 0.3404], ["H", 0.0, 0.8333, 0.3404], ["H", 1.0, 0.3333, 0.3404], ["Ga", 0.0011, 0.4979, 0.9991], ["Ga", 0.1562, 0.8257, 0.9972], ["Ga", 0.9994, 0.9966, 0.0018], ["Ga", 0.1714, 0.33, 0.0005], ["Ga", 0.3296, 0.6615, 0.9999], ["Ga", 0.3346, 0.1646, 0.0025], ["Ga", 0.5151, 0.5072, 0.9975], ["Ga", 0.6671, 0.8332, 0.9998], ["Ga", 0.4952, 0.9993, 0.0011], ["Ga", 0.6685, 0.3376, 0.0015], ["Ga", 0.8367, 0.6636, 0.9997], ["Ga", 0.8328, 0.1658, 0.9997], ["N", 0.1648, 0.6645, 0.0129], ["N", 0.3298, 0.9962, 0.0141], ["N", 0.1681, 0.165, 0.0147], ["N", 0.3386, 0.4979, 0.0128], ["N", 0.4975, 0.8326, 0.0122], ["N", 0.5, 0.3347, 0.0134], ["N", 0.67, 0.6744, 0.015], ["N", 0.8327, 0.0014, 0.013], ["N", 0.6663, 0.1652, 0.0135], ["N", 0.8375, 0.4966, 0.0146], ["N", 0.0002, 0.834, 0.0151], ["N", 0.0026, 0.3313, 0.0122], ["Ga", 0.166, 0.667, 0.0545], ["Ga", 0.332, 0.9986, 0.0552], ["Ga", 0.1667, 0.1665, 0.0558], ["Ga", 0.3349, 0.4998, 0.0545], ["Ga", 0.4997, 0.8329, 0.0547], ["Ga", 0.5, 0.3346, 0.0551], ["Ga", 0.6671, 0.6675, 0.0554], ["Ga", 0.8329, 0.9998, 0.055], ["Ga", 0.6667, 0.1665, 0.0552], ["Ga", 0.8345, 0.5003, 0.0554], ["Ga", 0.0003, 0.8329, 0.0555], ["Ga", 0.0004, 0.3337, 0.0547], ["N", 0.0, 0.5, 0.0688], ["N", 0.1667, 0.8333, 0.0688], ["N", 0.0, 0.0, 0.0688], ["N", 0.1667, 0.3333, 0.0688], ["N", 0.3333, 0.6667, 0.0688], ["N", 0.3333, 0.1667, 0.0688], ["N", 0.5, 0.5, 0.0688], ["N", 0.6667, 0.8333, 0.0688], ["N", 0.5, 0.0, 0.0688], ["N", 0.6667, 0.3333, 0.0688], ["N", 0.8333, 0.6667, 0.0688], ["N", 0.8333, 0.1667, 0.0688], ["Ga", 0.0, 0.5, 0.1104], ["Ga", 0.1667, 0.8333, 0.1104], ["Ga", 0.0, 0.0, 0.1104], ["Ga", 0.1667, 0.3333, 0.1104], ["Ga", 0.3333, 0.6667, 0.1104], ["Ga", 0.3333, 0.1667, 0.1104], ["Ga", 0.5, 0.5, 0.1104], ["Ga", 0.6667, 0.8333, 0.1104], ["Ga", 0.5, 0.0, 0.1104], ["Ga", 0.6667, 0.3333, 0.1104], ["Ga", 0.8333, 0.6667, 0.1104], ["Ga", 0.8333, 0.1667, 0.1104], ["N", 0.1667, 0.6667, 0.124], ["N", 0.3333, 1.0, 0.124], ["N", 0.1667, 0.1667, 0.124], ["N", 0.3333, 0.5, 0.124], ["N", 0.5, 0.8333, 0.124], ["N", 0.5, 0.3333, 0.124], ["N", 0.6667, 0.6667, 0.124], ["N", 0.8333, 1.0, 0.124], ["N", 0.6667, 0.1667, 0.124], ["N", 0.8333, 0.5, 0.124], ["N", 0.0, 0.8333, 0.124], ["N", 1.0, 0.3333, 0.124], ["Ga", 0.1667, 0.6667, 0.1657], ["Ga", 0.3333, 1.0, 0.1657], ["Ga", 0.1667, 0.1667, 0.1657], ["Ga", 0.3333, 0.5, 0.1657], ["Ga", 0.5, 0.8333, 0.1657], ["Ga", 0.5, 0.3333, 0.1657], ["Ga", 0.6667, 0.6667, 0.1657], ["Ga", 0.8333, 1.0, 0.1657], ["Ga", 0.6667, 0.1667, 0.1657], ["Ga", 0.8333, 0.5, 0.1657], ["Ga", 0.0, 0.8333, 0.1657], ["Ga", 1.0, 0.3333, 0.1657], ["N", 0.0, 0.5, 0.1793], ["N", 0.1667, 0.8333, 0.1793], ["N", 0.0, 0.0, 0.1793], ["N", 0.1667, 0.3333, 0.1793], ["N", 0.3333, 0.6667, 0.1793], ["N", 0.3333, 0.1667, 0.1793], ["N", 0.5, 0.5, 0.1793], ["N", 0.6667, 0.8333, 0.1793], ["N", 0.5, 0.0, 0.1793], ["N", 0.6667, 0.3333, 0.1793], ["N", 0.8333, 0.6667, 0.1793], ["N", 0.8333, 0.1667, 0.1793], ["Ga", 0.0, 0.5, 0.2209], ["Ga", 0.1667, 0.8333, 0.2209], ["Ga", 0.0, 0.0, 0.2209], ["Ga", 0.1667, 0.3333, 0.2209], ["Ga", 0.3333, 0.6667, 0.2209], ["Ga", 0.3333, 0.1667, 0.2209], ["Ga", 0.5, 0.5, 0.2209], ["Ga", 0.6667, 0.8333, 0.2209], ["Ga", 0.5, 0.0, 0.2209], ["Ga", 0.6667, 0.3333, 0.2209], ["Ga", 0.8333, 0.6667, 0.2209], ["Ga", 0.8333, 0.1667, 0.2209], ["N", 0.1667, 0.6667, 0.2345], ["N", 0.3333, 1.0, 0.2345], ["N", 0.1667, 0.1667, 0.2345], ["N", 0.3333, 0.5, 0.2345], ["N", 0.5, 0.8333, 0.2345], ["N", 0.5, 0.3333, 0.2345], ["N", 0.6667, 0.6667, 0.2345], ["N", 0.8333, 1.0, 0.2345], ["N", 0.6667, 0.1667, 0.2345], ["N", 0.8333, 0.5, 0.2345], ["N", 0.0, 0.8333, 0.2345], ["N", 1.0, 0.3333, 0.2345], ["H", 0.3333, 1.0, 0.2562], ["H", 0.1667, 0.1667, 0.2562], ["H", 0.3333, 0.5, 0.2562], ["H", 0.5, 0.8333, 0.2562], ["H", 0.6667, 0.6667, 0.2562], ["H", 0.6667, 0.1667, 0.2562], ["H", 0.8333, 0.5, 0.2562], ["H", 0.0, 0.8333, 0.2562], ["H", 1.0, 0.3333, 0.2562], ["O", 0.2013, 0.7197, 0.8063], ["O", 0.2487, 0.7769, 0.7367], ["O", 0.6578, 0.349, 0.6371], ["O", 0.1102, 0.4435, 0.784], ["Ge", 0.1519, 0.1497, 0.6491], ["O", 0.47, 0.6766, 0.9149], ["O", 0.0302, 0.6534, 0.8556], ["O", 0.823, 0.2708, 0.768], ["Ge", 0.5366, 0.315, 0.839], ["O", 0.3054, 0.126, 0.6368], ["O", 0.2099, 0.0453, 0.918], ["O", 0.2411, 0.5166, 0.8384], ["O", 0.8155, 0.1715, 0.9586], ["O", 0.0878, 0.5061, 0.6294], ["Ge", 0.2139, 0.0936, 0.8271], ["Y", 0.3698, 0.5331, 0.8726], ["Y", 0.8402, 0.6587, 0.8789], ["Ge", 0.5146, 0.8359, 0.6499], ["Ge", 0.4808, 0.1333, 0.7011], ["Ge", 0.3284, 0.0004, 0.9417], ["Ge", 0.8167, 0.6791, 0.7076], ["O", 0.6484, 0.2817, 0.8176], ["Ge", 0.1146, 0.2812, 0.7016], ["O", 0.669, 0.8739, 0.634], ["Ge", 0.0528, 0.4883, 0.6649], ["O", 0.7624, 0.7939, 0.6958], ["O", 0.6599, 0.8352, 0.9605], ["O", 0.5325, 0.3615, 0.9159], ["O", 0.0573, 0.1441, 0.9134], ["O", 0.3166, 0.1447, 0.9617], ["O", 0.3833, 0.2032, 0.8176], ["O", 0.0199, 0.9976, 0.7451], ["O", 0.8119, 0.999, 0.8457], ["Ge", 0.9086, 0.0771, 0.7453], ["O", 0.4647, 0.4884, 0.956], ["Ge", 0.3578, 0.9313, 0.7549], ["O", 0.8076, 0.5166, 0.9219], ["O", 0.2881, 0.4112, 0.7058], ["O", 0.6268, 0.3549, 0.7579], ["Ge", 0.3905, 0.3535, 0.7223], ["O", 0.0053, 0.5132, 0.7324], ["O", 0.0363, 0.2486, 0.7354], ["Ge", 0.5275, 0.7888, 0.7761], ["O", 0.2475, 0.9794, 0.7722], ["O", 0.708, 0.4299, 0.8664], ["Ge", 0.0945, 0.0404, 0.89], ["O", 0.6444, 0.7846, 0.8018], ["O", 0.581, 0.7819, 0.7419], ["O", 0.7941, 0.7134, 0.8355], ["O", 0.7163, 0.9183, 0.9014], ["O", 0.5298, 0.5089, 0.6373], ["O", 0.0893, 0.9047, 0.8222], ["Ge", 0.2342, 0.576, 0.8052], ["Ge", 0.6665, 0.8986, 0.8652], ["O", 0.015, 0.4342, 0.8913], ["Ge", 0.6691, 0.1824, 0.9475], ["O", 0.482, 0.0705, 0.7347], ["O", 0.506, 0.4656, 0.8442], ["O", 0.4677, 0.9092, 0.7788], ["Ge", 0.1473, 0.7899, 0.8329], ["Ge", 0.6452, 0.5007, 0.9385], ["O", 0.6107, 0.5277, 0.7951], ["O", 0.9964, 0.4715, 0.9574], ["O", 0.1718, 0.8297, 0.6346], ["O", 0.1567, 0.2878, 0.9606], ["Ge", 0.6459, 0.7835, 0.9262], ["O", 0.0314, 0.3298, 0.6776], ["O", 0.792, 0.0353, 0.7168], ["O", 0.3861, 0.626, 0.7857], ["Ge", 0.1026, 0.6752, 0.7155], ["O", 0.9708, 0.6989, 0.9696], ["Ge", 0.6417, 0.5205, 0.7593], ["O", 0.5406, 0.9499, 0.8617], ["Ge", 0.7272, 0.3403, 0.7852], ["Ge", 0.6197, 0.6337, 0.8245], ["O", 0.9974, 0.744, 0.7043], ["Ge", 0.384, 0.8971, 0.8786], ["Ge", 0.7501, 0.2802, 0.6579], ["O", 0.5049, 0.0428, 0.9601], ["O", 0.4521, 0.2742, 0.6988], ["Y", 0.8814, 0.93, 0.8112], ["O", 0.6998, 0.6618, 0.9168], ["O", 0.8276, 0.0219, 0.7772], ["O", 0.8773, 0.4429, 0.6709], ["O", 0.885, 0.5081, 0.7878], ["O", 0.8323, 0.6515, 0.635], ["O", 0.2326, 0.8517, 0.9608], ["O", 0.1304, 0.1427, 0.6861], ["Ge", 0.1759, 0.086, 0.764], ["O", 0.5682, 0.7145, 0.8559], ["O", 0.6906, 0.5541, 0.973], ["Ge", 0.1055, 0.6075, 0.8849], ["O", 0.0681, 0.6962, 0.9117], ["O", 0.0094, 0.0087, 0.6343], ["O", 0.2051, 0.3113, 0.6344], ["O", 0.3343, 0.9891, 0.685], ["O", 0.8071, 0.1967, 0.6357], ["O", 0.9698, 0.8777, 0.8818], ["Ge", 0.9728, 0.4418, 0.7662], ["Ge", 0.1511, 0.131, 0.9464], ["O", 0.175, 0.1442, 0.8597], ["O", 0.0131, 0.9923, 0.9631], ["O", 0.4081, 0.9785, 0.9108], ["O", 0.5157, 0.5113, 0.7362], ["O", 0.1203, 0.1164, 0.7982], ["O", 0.3688, 0.6912, 0.637], ["O", 0.5342, 0.8517, 0.6869], ["O", 0.7961, 0.655, 0.7447], ["O", 0.4839, 0.1981, 0.8688], ["O", 0.4739, 0.9791, 0.6361], ["Ge", 0.313, 0.9718, 0.6486], ["O", 0.2898, 0.707, 0.8806], ["Ge", 0.3565, 0.5424, 0.9397], ["Ge", 0.6817, 0.5228, 0.6507], ["Ge", 0.664, 0.863, 0.71], ["O", 0.1651, 0.6355, 0.6849], ["O", 0.2909, 0.6169, 0.962], ["O", 0.3062, 0.2422, 0.751], ["Y", 0.0128, 0.3132, 0.9274], ["Ge", 0.9665, 0.5993, 0.9415], ["O", 0.6661, 0.3238, 0.9622], ["Ge", 0.6193, 0.3028, 0.8928], ["O", 0.6944, 0.2146, 0.9106], ["O", 0.2768, 0.9216, 0.8546], ["O", 0.7014, 0.5286, 0.6878], ["O", 0.2462, 0.4388, 0.9123], ["O", 0.6364, 0.1731, 0.6843]]}, "definitions": "The barrier for holes is the channel's valence edge less the insulator's, and that for electrons is the insulator's conduction edge less the channel's. By our own rule, the glass's valence edge passes over one filled level for every 20 anions, which in oxides usually puts it 0.2 to 0.7 eV under the highest, and with nitrogen can put it further. Its conduction edge passes over up to as many empty levels that are spread over fewer than ten atoms.", "run_times": ["r²SCAN and HSE06 on the channel's crystal (4 atoms): 11 s on 16 vCPUs (Intel Xeon).", "melt, quench and vibrations of the glass with PET-MAD, 6 runs (112 atoms): 849 to 1,936 s each on 4 vCPUs (AMD EPYC, Intel Xeon).", "r²SCAN relaxation of the glass in the DFT code, 6 runs (112 atoms): 132 to 622 s each on 16 vCPUs (AMD EPYC, Intel Xeon).", "levels of the glass in the DFT code, once with HSE06 and twice with dielectric-dependent PBE0, 6 runs (112 atoms): 370 to 989 s each on 16 vCPUs (AMD EPYC, Intel Xeon).", "melt and quench of the insulator on the channel with PET-MAD, 10 runs (295 atoms): 772 to 1,711 s each on 16 vCPUs (AMD EPYC, Intel Xeon).", "r²SCAN relaxation of the stack in the DFT code, 10 runs (385 atoms): 399 to 1,379 s each on 16 vCPUs (AMD EPYC, Intel Xeon)."]}